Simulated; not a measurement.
{"formula": "Sc4C2SbTe", "space_group": "P-6m2", "property": "Bader charges", "method": {"name": "r²SCAN, with Bader's analysis of the density", "program": "our DFT code", "known_error": "In our tests on over 100 crystals, our DFT code's and VASP's mean charges of an element differed by 0.01 e in the median, and by about 0.3 e at most, in perchlorates, where our DFT code's match a calculation with all the electrons."}, "notes": ["A Bader charge is not an oxidation state: in a salt it's usually smaller, and in an alloy it also counts how the atoms share the space.", "Our own script averages the atoms' charges, and gives any maximum of the density on a bond between two like atoms of a non-metal or metalloid to those atoms.", "Electrons between the atoms, as in an electride, count as an atom's unless the density has a maximum there.", "The values leave out spin–orbit coupling."], "values": {"mean_charges_e": {"Sc": 1.67, "C": -2.24, "Sb": -1.09, "Te": -1.1}, "mean_basin_volumes_Å3": {"Sc": 10.6, "C": 19.1, "Sb": 33.0, "Te": 31.1}}, "structure": {"cell": {"a": 3.494, "c": 13.709}, "sites": [["Sc", "2g", 0, 0, 0.3412], ["Sc", "2h", "1/3", "2/3", 0.168], ["C", "2i", "2/3", "1/3", 0.2555], ["Sb", "1a", 0, 0, 0], ["Te", "1d", "1/3", "2/3", 0.5]], "relaxed_in": "r²SCAN", "starting_structure": "a calculated one from the Open Quantum Materials Database"}, "ground_state": {"method": "r²SCAN", "program": "our DFT code", "energy_above_hull_meV_per_atom": 15, "magnetic_order": "none"}, "run_times": {"this_property": ["Our DFT code, r²SCAN single point with Bader charges (8 atoms, 784 k-points): 24 s on 4 vCPUs (AMD EPYC)."]}}